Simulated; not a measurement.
{"material": "amorphous B₆₀Li₂₅Si₁₅ oxide", "nominal_atomic_percent": {"B": 25.81, "Li": 10.75, "O": 56.99, "Si": 6.45}, "how_its_cells_were_made": "The learned potential PET-MAD-S 1.6 cooled 6 melts of about 99 atoms (starting temperature 2400 to 3500 K) at 67 to 97 K/ps, with its pressure corrected to DFT's, to 45% of their starting temperature, and then to 300 K in a few ps. VASP, in r²SCAN+rVV10 without spin, then relaxed each glass's atoms and volume at 0 K. Springs kept the hot anions from pairing. So fast a quench leaves more disorder than a real glass has, and the composition may really crystallise or unmix.", "cell": "Number 3 of 6. One cell's values scatter about the glass's.", "atoms_in_the_cell": {"B": 25, "Li": 11, "O": 55, "Si": 6}, "structure": {"method": "A learned potential's quench, last relaxed in r²SCAN+rVV10 by our DFT code.", "cubic_cell_side_angstrom": 10.355, "positions_angstrom": {"B": [[8.37, 6.68, 0.21], [0.77, 10.29, 1.92], [9.24, 6.83, 7.28], [3.71, 9.9, 7.5], [2.19, 8.04, 7.21], [5.38, 3.12, 9.93], [4.59, 5.08, 5.63], [6.92, 9.15, 4.41], [7.16, 0.77, 5.81], [3.84, 0.94, 5.23], [2.68, 1.6, 1.54], [8.52, 0.86, 7.74], [3.93, 0.99, 9.63], [7.05, 6.84, 8.56], [7.04, 8.7, 10.17], [5.53, 4.84, 7.92], [9.53, 2.47, 9.21], [1.02, 6.23, 8.48], [4.26, 3.58, 1.81], [7.43, 1.03, 3.49], [0.93, 3.62, 7.81], [0.52, 4.04, 3.48], [2.74, 6.79, 10.09], [4.66, 9.54, 3.6], [6.52, 2.53, 1.74]], "Li": [[9.39, 2.03, 1.51], [6.26, 6.79, 3.61], [3.01, 5.15, 7.87], [0.22, 4.83, 0.01], [4.56, 5.7, 0.63], [6.3, 4.35, 3.68], [8.29, 9.71, 1.53], [6.78, 1.09, 9.66], [6.7, 6.82, 6.08], [7.72, 4.12, 9.94], [4.69, 7.55, 8.53]], "O": [[5.7, 5.55, 5.05], [1.25, 8.96, 2.05], [6.61, 2.71, 0.39], [3.06, 1.05, 0.31], [10.0, 6.51, 8.33], [7.42, 1.29, 7.07], [8.08, 7.97, 0.51], [6.42, 8.01, 9.14], [9.64, 4.22, 2.9], [6.82, 9.84, 5.68], [9.69, 6.85, 3.38], [1.67, 0.98, 2.2], [3.16, 2.73, 2.09], [4.92, 1.86, 9.32], [7.36, 5.56, 2.74], [1.2, 4.71, 8.59], [3.77, 9.33, 2.61], [3.12, 2.06, 4.96], [3.72, 6.21, 9.37], [9.88, 0.23, 1.61], [4.58, 4.53, 6.94], [3.16, 7.45, 0.89], [5.5, 3.03, 2.47], [3.82, 0.45, 6.52], [4.61, 0.39, 4.26], [1.51, 4.87, 3.1], [5.95, 3.99, 8.88], [9.37, 10.29, 7.24], [3.5, 8.52, 7.24], [7.32, 1.62, 4.73], [10.04, 9.12, 4.91], [6.8, 9.91, 0.23], [9.68, 6.75, 5.97], [3.78, 10.21, 8.82], [7.48, 10.03, 3.36], [7.68, 7.91, 4.62], [8.66, 1.39, 9.01], [9.51, 3.22, 10.3], [0.65, 3.04, 4.37], [5.63, 8.64, 3.9], [1.72, 3.36, 6.73], [6.0, 6.12, 7.82], [1.41, 6.73, 9.79], [7.69, 6.01, 9.58], [4.49, 3.83, 0.4], [3.35, 5.08, 5.01], [1.93, 6.73, 7.42], [10.31, 2.7, 8.08], [7.96, 7.23, 7.48], [2.74, 7.1, 3.41], [7.55, 1.82, 2.35], [0.94, 0.92, 5.78], [4.06, 4.96, 2.41], [1.2, 8.97, 7.05], [9.26, 5.94, 0.96]], "Si": [[8.92, 5.66, 2.55], [0.21, 9.92, 6.22], [2.96, 5.49, 3.48], [1.61, 2.35, 5.46], [2.66, 8.22, 2.22], [9.29, 7.68, 4.7]]}}, "density": {"method": "The volume that VASP's r²SCAN+rVV10 gave after the learned potential's quench.", "known_error": "It was 4% from the measured density (root mean square) in 45 oxide glasses and dense films.", "g_per_cm3": 2.09}, "thermal_conductivity": {"method": "Calculated by the harmonic theory of Allen and Feldman, in r²SCAN+rVV10 without spin, by our plane-wave PAW DFT code. That relaxed the cell's atoms again at its volume, to 0.003 eV/Å, and found its force constants by perturbation theory, at 500 eV and Γ. They were interpolated to 4×4×4 wavevectors, with the long-ranged forces of the Born charges. A mode's diffusivity sums its couplings to the others by the heat flux, and we gave that sum's delta function a Gaussian's standard deviation of 1.9 meV, which is four spacings of the lower half of the modes. The modes have Bose–Einstein statistics, and the structure is frozen at every temperature. Anharmonicity, the long free paths of sound waves, any electrons' heat and a film's interfaces are left out.", "known_error": "It usually reads low, and it failed its check on films. For about 55 bulk oxide glasses at room temperature, it gave a median 0.8 of the measured value, and 0.65 to 1.1 for eight in ten. About a quarter of those were measured as diffusivities, which we multiplied by our own heat capacities. For 19 oxide and nitride films the median was 0.8 too, but that range was 0.5 to 1.6, and it predicted the changes between one laboratory's films no better than assuming none. In–Zn and In–Ga–Zn oxides read 0.45 to 0.75, and no oxide of Hf or Zr could be checked. Other temperatures are nearly unchecked, and the cold values can be much lower still, as Si₃N₄'s was at 100 K.", "at_300_k_w_per_m_k": 0.763, "along_x_y_and_z_at_300_k_w_per_m_k": [0.714, 0.829, 0.747], "by_temperature_w_per_m_k": {"100 K": 0.363, "150 K": 0.502, "200 K": 0.609, "250 K": 0.694, "300 K": 0.763, "400 K": 0.866, "500 K": 0.939, "600 K": 0.99}}, "dielectric_response": {"method": "Perturbation theory in r²SCAN+rVV10 by our DFT code, on a shifted 2×2×2 mesh, with the ions' part from the harmonic modes at Γ. One soft mode can dominate that part in a cell.", "known_error": "These weren't themselves checked against measurements. In 356 oxide cells both constants were a median 2% above those of a method in VASP, whose static constant erred by about 25% against measured oxides. That one was 1.6 to 1.8 times too high for five of nine films with much La or Zr, and only 0.4 to 0.6 of the four highest measured constants, those of Nb₂O₅, SrTa₂O₆, LaLuO₃ and a bismuth borate.", "electronic_dielectric_constant": 2.28, "static_dielectric_constant": 4.64, "mean_born_charges_e": {"B": 2.21, "Li": 1.05, "O": -1.58, "Si": 3.28}}, "run_times": ["r²SCAN+rVV10 relaxation, perturbation theory with a field and Allen–Feldman sums in our DFT code (97 atoms): 299 s on 16 vCPUs (AMD EPYC)."]}